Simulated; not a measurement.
{"formula": "As2Se3", "space_group": "C2/m", "property": "a dopant's or impurity's charge states, levels and formation energy", "of": {"defect": "N on Se's site", "site": ["Se", "4i", 0.131, 0, 0.966]}, "series": ["Guests on Se's site in As2Se3 (C2/m)", "N on Se's site in different crystals"], "results": {"r²SCAN+rVV10": {"method": {"name": "r²SCAN+rVV10 supercell at one k-point, searched from several starting structures in PBEsol, corrected for its size, and set against HSE06's band edges, with the energies of the states that are stable or nearly so from a larger supercell of 100 atoms at four k-points", "program": "VASP 6.6.1 for the supercells and the alignment of the band edges, and our DFT code for the host's permittivities, gap in HSE06 and competing phases, with our own scripts for the search, the relaxations and the size correction", "known_error": "As it's run here, 23 levels of single acceptors were 0.20 eV from measured ones on average, or 48% of their mean depth, and mostly too deep. It gave no value for 1 more, which may be the harder ones. For impurities of all sorts it missed our pass mark in Ge, since it lacked over a fifth of the levels and it often mistook the change from one guest to another: 29 levels were 24% of the gap off on average, and mostly too high. The tests of the method as it's run here weren't blind: the calculation, and our rules for which values count, were refined after results on those cases had been seen, though nothing was fitted to them. With earlier builds and no larger supercell, a blind test missed our pass mark on 15 acceptors, whose depths were 0.20 eV from measured ones on average (75% of the mean depth), and mostly too large. Formation energies were checked only for 8 interstitial 3d metals in Si, and were 0.43 eV (16%) from measured ones on average, and mostly too low.", "formation_energies": "They are VASP's, all raised by 0.11 eV, which is our DFT code's difference from it on single points at a charge of −1, each with its own elements. That is because VASP's PAW files here are lighter."}, "values": {"host_band_gap_in_HSE06_eV": 1.06, "transition_levels": [{"charges": "0/-1", "rests_on": "a hydrogen-like model with r²SCAN's band mass", "above_valence_band_eV": 0.0, "below_conduction_band_eV": 1.06, "kind": "shallow acceptor"}], "formation_energy_with_fermi_level_at_valence_band_top_eV": {"+1": 3.35, "0": 3.18, "-1": 3.18}, "formation_energy_with_fermi_level_in_mid_gap_eV": 2.65, "growth_for_these_energies": {"favours_the_defect": "most", "chemical_potentials_from_elements_at_0_K_eV": {"N": -1.03, "Se": -0.2}, "in_equilibrium_with": ["elemental As", "N₂ gas at 1000 K and 1 bar"]}, "further_charges_may_be_stable": true}, "bader_charges": {"method": "Bader's partition of r²SCAN+rVV10's density in our DFT code, on VASP's structures and spins, in units of e. They are usually much smaller than formal charges.", "by_the_cell's_charge": {"−1": {"guest": -1.38, "atom_that_it_replaces": -0.4, "nearest_neighbours": [{"element": "As", "count": 3, "mean_charge": 0.92, "in_the_perfect_crystal": 0.66}]}}}, "second_code": {"method": "Our DFT code repeated the stable states in r²SCAN+rVV10 as single points on VASP's structures and spins, with its own PAW files and its own energies of the elements. It then searched each for a lower electronic state, with the spin free and the atoms held. The structures, the band edges, any change in a larger supercell and any hydrogen-like estimate are taken from the first calculation, so those aren't checked.", "formation_energy_from_the_elements_in_mid_gap": {"VASP_eV": 1.71, "dft_eV": 1.82, "difference_as_percent": 6.4}, "search_by_charge": {"−1": "It found no state more than 0.05 eV lower."}}}, "HSE06": {"method": {"name": "HSE06 supercell at one k-point, with the atoms relaxed from where r²SCAN+rVV10 left them after a search in PBEsol, and corrected for its size, with r²SCAN+rVV10's changes of energy in a larger supercell of 100 atoms at four k-points", "program": "Our DFT code, after the semilocal runs in VASP 6.6.1, with our own scripts for the search, the relaxations and the size correction", "known_error": "As it's run here, 22 levels of single acceptors were 0.12 eV from measured ones on average, or 29% of their mean depth. It gave no value for 2 more, which may be the harder ones. For impurities of all sorts it missed our pass mark in Ge, since it lacked over a fifth of the levels and it often mistook the change from one guest to another: 30 levels were 24% of the gap off on average, and mostly too high. The tests of the method as it's run here weren't blind: the calculation, and our rules for which values count, were refined after results on those cases had been seen, though nothing was fitted to them."}, "values": {"host_band_gap_eV": 1.02, "stable_charges": null, "transition_levels": null}}, "DD-RSH-CAM": {"method": {"name": "DD-RSH-CAM supercell at one k-point, with the atoms relaxed from where r²SCAN+rVV10 left them after a search in PBEsol, and corrected for its size, with r²SCAN+rVV10's changes of energy in a larger supercell of 100 atoms at four k-points", "program": "Our DFT code, after the semilocal runs in VASP 6.6.1, with our own scripts for the search, the relaxations and the size correction", "known_error": "As it's run here, 20 levels of single acceptors were 0.53 eV from measured ones on average, or 122% of their mean depth, and mostly too deep. We count that as a miss. It gave no value for 4 more, which may be the harder ones. For impurities of all sorts it missed our pass mark in Ge, since it lacked over a fifth of the levels and it often mistook the change from one guest to another: 30 levels were 23% of the gap off on average, and mostly too high. The tests of the method as it's run here weren't blind: the calculation, and our rules for which values count, were refined after results on those cases had been seen, though nothing was fitted to them."}, "values": {"host_band_gap_eV": 0.94, "stable_charges": null, "transition_levels": null}}}, "formation_energy_from_the_elements_in_mid_gap": {"about": "The guest comes from its element at 0 K, and any atom that it replaces returns to its own, so no compound limits their chemical potentials. The Fermi level is in the middle of HSE06's gap, and each method has its own lowest charge there. The elements have r²SCAN's structures and magnetic orders in each method, but for weak moments and moves worth under 0.05 eV, and any change that r²SCAN found in a larger supercell is added in each. Unless it's noted otherwise, the r²SCAN and rev-vdW-DF2 values are VASP's, shifted by our DFT code's difference from it on single points in r²SCAN. The HSE06 value comes from the same code and supercells as its levels, with no dispersion forces. The rev-vdW-DF2 value comes from single points in VASP on r²SCAN's structures and spins, at each charge within 0.5 eV of the lowest in r²SCAN. HSE06's and rev-vdW-DF2's formation energies haven't been checked against measurements.", "r²SCAN+rVV10": {"program": "VASP, shifted towards our DFT code", "charge": -1, "energy_eV": 1.82}, "HSE06": {"no_value": "It isn't settled in this method."}, "rev-vdW-DF2": {"program": "VASP, shifted towards our DFT code", "charge": -1, "energy_eV": 1.93}, "agreement": {"on_the_sign": "they agree", "spread_eV": 0.11, "spread_as_percent_of_the_mean_size": 6}}, "explaining_quantities": {"about": "These are for the first supercell, and the charges that came out stable, except those whose energy is only an estimate. Each functional relaxes from the last one's structure, and stops once it's predicted to gain under 8 meV more (16 in r²SCAN, after its first step), so distances may be a few hundredths of an Å off its own minimum, or still the last one's. One k-point can split bonds that should be equal, by as much as 6% for a soft centre in a narrow gap, and so a splitting of that size doesn't show a real distortion. A guest's move off its site may be false too. Orbitals are Kohn–Sham ones at the supercell's one k-point, which misses the band edges, and count from that functional's own valence-band top with no correction for the cell's charge, so they aren't transition levels. The nearest atoms needn't all be bonded.", "host_band_edges_on_r²SCAN+rVV10's_structure_with_the_mean_potentials_aligned": {"r²SCAN+rVV10": {"valence_band_top_eV": 0.0, "conduction_band_bottom_eV": 0.74}, "HSE06": {"valence_band_top_eV": -0.15, "conduction_band_bottom_eV": 0.91}}, "host_static_permittivity_in_r²SCAN_principal_values": [13.2, 77.5, 100.7], "r²SCAN+rVV10": {"moments_and_shares": "within VASP's atomic spheres", "nearest_atoms_of_the_replaced_atom_Å": {"As": [2.53, 2.61, 2.62]}, "by_charge": {"-1": {"nearest_atoms_Å": {"As": [1.89, 1.96, 1.96]}, "guest_off_its_site_Å": 0.83, "largest_move_of_a_host_atom_Å": 0.3, "the_cell's_moment_μB": 0, "highest_filled_orbital": {"eV": -0.16, "percent_on_the_guest": 2}, "lowest_empty_orbital": {"eV": 0.97, "percent_on_the_guest": 0}}}}, "HSE06": {"moments_and_shares": "Hirshfeld's and Voronoi's, in our DFT code", "nearest_atoms_of_the_replaced_atom_Å": {"As": [2.5, 2.6, 2.6]}, "by_charge": {"+2": {"is_settled": false, "nearest_atoms_Å": {"Se": [1.77], "As": [1.85, 1.99]}, "guest_off_its_site_Å": 3.22, "largest_move_of_a_host_atom_Å": 0.73, "the_cell's_moment_μB": 1, "moment_on_the_guest_μB": 0.08, "highest_filled_orbital": {"eV": 0.07, "percent_on_the_guest": 5}, "lowest_empty_orbital": {"eV": 0.58, "percent_on_the_guest": 6}}, "-1": {"is_settled": false, "nearest_atoms_Å": {"As": [1.91, 1.91, 1.91]}, "guest_off_its_site_Å": 0.82, "largest_move_of_a_host_atom_Å": 0.34, "the_cell's_moment_μB": 0, "highest_filled_orbital": {"eV": -0.2, "percent_on_the_guest": 2}, "lowest_empty_orbital": {"eV": 1.32, "percent_on_the_guest": 0}}}}, "DD-RSH-CAM": {"moments_and_shares": "Hirshfeld's and Voronoi's, in our DFT code", "nearest_atoms_of_the_replaced_atom_Å": {"As": [2.51, 2.6, 2.6]}, "by_charge": {"+2": {"is_settled": false, "nearest_atoms_Å": {"Se": [1.77], "As": [1.85, 1.99]}, "guest_off_its_site_Å": 3.22, "largest_move_of_a_host_atom_Å": 0.72, "the_cell's_moment_μB": 1, "moment_on_the_guest_μB": 0.08, "highest_filled_orbital": {"eV": 0.08, "percent_on_the_guest": 5}, "lowest_empty_orbital": {"eV": 0.54, "percent_on_the_guest": 6}}, "-1": {"is_settled": false, "nearest_atoms_Å": {"As": [1.88, 1.93, 1.93]}, "guest_off_its_site_Å": 0.83, "largest_move_of_a_host_atom_Å": 0.33, "the_cell's_moment_μB": 0, "highest_filled_orbital": {"eV": -0.18, "percent_on_the_guest": 2}, "lowest_empty_orbital": {"eV": 1.24, "percent_on_the_guest": 0}}}}}, "structure": {"host": {"relaxed_in": "r²SCAN+rVV10", "relaxed_by": "our DFT code", "cell": {"a": 13.681, "b": 3.733, "c": 9.505, "beta": 94.74}, "sites": [["As", "4i", 0.1153, 0, 0.4327], ["As", "4i", 0.2954, 0, 0.8623], ["Se", "4i", 0.131, 0, 0.966], ["Se", "4i", 0.2728, 0, 0.3345], ["Se", "4i", 0.4666, 0, 0.7111]], "starting_structure": "a measured one from the Crystallography Open Database"}, "defect_in_r²SCAN+rVV10": {"supercell_vectors_Å": [[-0.808, 0.0, 9.471], [6.841, -9.333, 0.016], [6.841, 9.333, 0.016]], "the_16_nearest_atoms_from_the_guest_by_charge_Å": {"-1": [["As", 1.52, 0.0, -1.12], ["As", 0.21, -1.6, 1.11], ["As", 0.21, 1.6, 1.11], ["Se", 2.56, -1.92, 0.26], ["Se", 2.56, 1.93, 0.26], ["Se", 0.92, 0.0, 3.22], ["Se", -0.72, 3.63, -0.42], ["Se", -0.72, -3.63, -0.42], ["Se", 0.84, 1.88, -3.25], ["Se", 0.85, -1.88, -3.26], ["Se", -2.32, 1.83, 2.65], ["Se", -2.33, -1.83, 2.65], ["As", -1.35, 0.0, 4.03], ["As", 1.56, 3.72, -1.41], ["As", 1.56, -3.72, -1.41], ["Se", -2.78, 1.86, -2.77]]}}}, "notes": {"on all the methods": ["Charges from +2 to −1 were calculated, in a supercell of 50 atoms whose images lie 9.5 Å apart. There, at one mean-value k-point, away from Γ, VASP relaxed 124 defect structures with PBEsol, and then, with r²SCAN+rVV10, the best at each charge that the defect held. A relaxation stops, often at its first step in the second functional, once it is predicted to gain under 4 meV more in the first or 8 meV in the second (16 after its first step), and that gain is counted. One that runs out of steps may have up to 50 meV left. The size correction (after Kumagai and Oba) uses a static permittivity of 13 to 101 by axis. Of the structures in PBEsol, 40 began from random distortions on the reported site, at charges of +2, +1, 0 and −1, and 26 of these came to no usable end. Where PBEsol left other forms near the best there, the lowest few were relaxed in r²SCAN+rVV10 too. Last, five in PBEsol began from the best structure of a nearby charge. That stage, with its finds carried to nearby charges, lowered the first supercell's own state by 0.26 eV at +1. Since the first supercell's size can decide between close structures, one more of them, at a charge of +2, was relaxed in r²SCAN+rVV10 in a larger one too. For the charge +2 such a structure lies 0.44 eV (42% of HSE06's gap) below the earlier choice there, and 0.19 eV below it in the first supercell. It takes that one's place in both cells. A structure that was replaced didn't go on to the hybrids, in which it could be the lower. Each of three sites of Se had its own search through the charges. The numbers here are for the site Se1, on which the defect costs least in r²SCAN+rVV10, to within 0.05 eV, at a charge of −1.", "The levels on the other sites are only for information, and are from r²SCAN+rVV10's energies in the first supercell, counted from HSE06's valence-band top. On Se3 it costs 0.10 eV more in mid-gap, and has (0/−1) shallow, under 0.01 eV from the valence-band top by a hydrogen-like model. On Se2 it costs 0.05 eV less in mid-gap, and has (0/−1) shallow, under 0.01 eV from the valence-band top by a hydrogen-like model.", "Only the nearest neighbours are listed, so longer bonds may be left out.", "An element's sites are numbered in the order in which the structure lists them.", "Every value leaves out spin–orbit coupling, which in r²SCAN+rVV10 hardly changes the host's gap.", "The host was relaxed with its symmetry kept. On a coarser k-mesh that both codes took, VASP's gap with the supercell's PAW files differs from our DFT code's in HSE06 by −0.013 eV (−1.2%), and in DD-RSH-CAM by +0.009 eV (+0.9%).", "DD-RSH-CAM's share of exact exchange comes from the electronic permittivity in r²SCAN, and wasn't made self-consistent. Fitted to the screening in the random-phase approximation on r²SCAN's bands, its inverse range is 1.22 Å⁻¹.", "The search can still miss a lower structure. In 91 settled defects of a random sample, twelve further random starting structures at each charge that they held lowered the least energy at some Fermi level by over 0.1 eV in 11, in r²SCAN's first supercell. The median of those falls was 0.4 eV (17% of the gap), and the largest 1.9 eV. Counting unstable charges too, 27 of 424 states fell by over 0.1 eV. This record's values include no such further random structures.", "At a charge of +1, the stage with random starts replaced the search's earlier state, for a gain of under 0.5 eV. That earlier state didn't go on to any larger supercell or hybrid, where it could be the lower. ", "To scale any error here, 0.1 eV is 9.4% of this crystal's gap in HSE06. The tests and other runs of ours that the methods' notes cite mostly used earlier builds of the programs."], "on r²SCAN+rVV10": ["Aligned by the mean electrostatic potential, HSE06's valence-band top lies 0.15 eV below r²SCAN+rVV10's, and its conduction-band bottom 0.17 eV above r²SCAN+rVV10's, whose gap is 0.74 eV with the supercell's settings. Unless it is said below, a deep level stays put while those edges move, so its depth changes by that edge's shift.", "With r²SCAN+rVV10, VASP also relaxed the states that are stable or nearly so in a larger supercell, of 100 atoms whose images lie 13.7 Å apart, and corrected them likewise. That changed their energies by +0.14 eV at +2, +0.06 eV at +1, +0.07 eV at 0 and +0.12 eV at −1. In that cell they and the perfect crystal were last relaxed with four k-points in place of one, which by itself changed their energies by up to 0.02 eV, except that a state with a trapped or a widely spread carrier kept one, and takes that change from a state without it. The results include those changes, while the structures are the first cell's. Any other charge takes the change of the nearest one that was repeated, or of that one's earlier structure where the larger cell chose another. Counting from the valence-band top, and with the structures that the larger cell chose, the first cell alone gave (0/−1) shallow, under 0.01 eV from the valence-band top by a hydrogen-like model. A still larger cell might move the formation energy by up to as much again, either way.", "The level (0/−1) is shallow: no deeper state of its hole was found by a search that began in PBEsol, and a hydrogen-like model with a calculated band mass of 0.57 free-electron masses binds it by under 0.01 eV.", "At a charge of −1, it has 3 As at 1.89 to 1.96 Å, where Se had 3 As at 2.53 to 2.62 Å, and lies 0.8 Å off the site.", "At a charge of +1 it or the atoms near it can rearrange, but the best such structure that was found misses being stable by 0.17 eV where it comes nearest: it has 1 Se at 1.79 Å and 2 As at 1.85 to 2.01 Å, where Se had 3 As at 2.53 to 2.62 Å (of which 2 As are now 3.58 to 5.26 Å away), and lies 3.2 Å off the site, and one Se atom has moved 0.7 Å away from the defect's site.", "With the Fermi level at the valence-band top, the formation energy is 3.31 eV at a charge of +2. By these runs that charge is never stable, and in a larger cell the defect may not keep it.", "N₂ is taken as no richer than at 1000 K and 1 bar, and all else is at 0 K.", "The search was cut short on the side of more positive charges, so one that isn't counted may be stable near the valence band.", "The chemical potentials rest on energies at 0 K in r²SCAN+rVV10, by our DFT code, of the elements, the host and any competing phases, each relaxed within its symmetry and searched for lower magnetic states in small cells. Those phases were picked from lists of known and predicted crystals by earlier calculations and learned potentials' estimates, so one may have been missed. Unmeasured cells that seem to be only the host with a little of the guest weren't counted.", "By these energies, which may misrank them, this crystal lies at least 14 meV per atom above another form of its formula. Competing phases that are at least four fifths that formula were raised by as much for that part of their atoms, or that difference would count many times over."], "on HSE06": ["Our DFT code then relaxed the perfect cell and four of the defect's structures in HSE06, on the same lattice but without dispersion forces. The perfect cell's atoms moved by up to 0.04 Å, which gained 0.10 eV, and the defect's structures were given the same moves beforehand. The valence-band top and the gap of 1.02 eV are HSE06's by our DFT code for the crystal's own cell, whose atoms were relaxed likewise, but on a k-mesh and with its symmetry kept. That narrowed the gap by 0.04 eV.", "A carrier is widely spread in the hybrid. In so small a cell such a hole's exchange with itself and the size correction tend to make its level too deep, and it may really be shallow. The levels beside a charge of +2 aren't settled.", "A charge of +2 isn't counted, since its last carriers are probably the band's own, which only so small a cell holds near the defect.", "At each structure's end our DFT code searched for a lower electronic state, with the net spin free. The atoms were held in that search, so it can miss a state that is lower only once they have moved. For the states that count it found none more than 0.03 eV lower.", "With r²SCAN+rVV10, VASP also relaxed the states that are stable or nearly so in a larger supercell, of 100 atoms whose images lie 13.7 Å apart, and corrected them likewise. That changed their energies by +0.14 eV at +2, +0.06 eV at +1, +0.07 eV at 0 and +0.12 eV at −1. In that cell they and the perfect crystal were last relaxed with four k-points in place of one, which by itself changed their energies by up to 0.02 eV, except that a state with a trapped or a widely spread carrier kept one, and takes that change from a state without it. HSE06 wasn't run in that cell, and its energies at those charges are given the same changes. Any other charge takes the change of the nearest one that was repeated, or of that one's earlier structure where the larger cell chose another.", "As the Fermi level rises through the gap, the defect's charge seems to go from +2 to −1. (+2/−1) isn't settled, and came out 0.09 eV above the valence-band top and 0.93 eV below the conduction-band bottom. It takes more than one electron at once, but there the charge +1 lies 0.07 eV higher and 0 lies 0.07 eV higher, so near that a negative U isn't shown.", "Counting from the valence-band top, the study from r²SCAN+rVV10's energies, in HSE06's gap of 1.06 eV on r²SCAN's structure, has (0/−1) shallow, under 0.01 eV from the valence-band top by a hydrogen-like model.", "At a charge of −1, it has 3 As at 1.91 Å, where Se had 3 As at 2.50 to 2.61 Å, and lies 0.8 Å off the site. At a charge of +2, with one unpaired electron and 60% of the atoms' spin on four Se, one N and one As, it has 1 Se at 1.77 Å and 2 As at 1.85 to 1.99 Å, where Se had 3 As at 2.50 to 2.61 Å (of which 2 As are now 3.60 to 5.38 Å away), and lies 3.2 Å off the site, and one Se atom has moved 0.7 Å away from the defect's site.", "The defect's own relaxation in HSE06 gained 0.07 eV at +2, 0.07 eV at +1, 0.05 eV at 0 and 0.06 eV at −1. At a charge of +2 a carrier has a wide orbital, which in so small a cell gains up to 0.11 eV too much by exchange with itself, so it may be bound that much less.", "That near the valence-band top, and at so high a charge, (+2/−1) may not lie in the gap at all, given the error of the correction for the cell's size. The search stops at a charge of +2, though the defect may have more electrons to lose. So a level may be missing where the Fermi level is low. Runs beyond it were made, but some didn't settle or moved atoms too far out for this cell.", "At a charge of +2 it has moved so far that it is really an interstitial beside a vacancy."], "on DD-RSH-CAM": ["Our DFT code then relaxed the perfect cell and four of the defect's structures in DD-RSH-CAM, on the same lattice but without dispersion forces. The perfect cell's atoms moved by up to 0.04 Å, which gained 0.06 eV, and the defect's structures were given the same moves beforehand. The valence-band top and the gap of 0.94 eV are DD-RSH-CAM's by our DFT code for the crystal's own cell, whose atoms were relaxed likewise, but on a k-mesh and with its symmetry kept. That narrowed the gap by 0.02 eV. DD-RSH-CAM's share of exact exchange falls from 100% at short range to 6% at long range, which is the inverse of the crystal's electronic permittivity, and is half way between at 0.4 Å.", "A carrier is widely spread in the hybrid. In so small a cell such a hole's exchange with itself and the size correction tend to make its level too deep, and it may really be shallow. The levels beside a charge of +2 aren't settled.", "A charge of +2 isn't counted, since its last carriers are probably the band's own, which only so small a cell holds near the defect.", "At each structure's end our DFT code searched for a lower electronic state, with the net spin free. The atoms were held in that search, so it can miss a state that is lower only once they have moved. For the states that count it found none more than 0.03 eV lower.", "With r²SCAN+rVV10, VASP also relaxed the states that are stable or nearly so in a larger supercell, of 100 atoms whose images lie 13.7 Å apart, and corrected them likewise. That changed their energies by +0.14 eV at +2, +0.06 eV at +1, +0.07 eV at 0 and +0.12 eV at −1. In that cell they and the perfect crystal were last relaxed with four k-points in place of one, which by itself changed their energies by up to 0.02 eV, except that a state with a trapped or a widely spread carrier kept one, and takes that change from a state without it. DD-RSH-CAM wasn't run in that cell, and its energies at those charges are given the same changes. Any other charge takes the change of the nearest one that was repeated, or of that one's earlier structure where the larger cell chose another.", "As the Fermi level rises through the gap, the defect's charge seems to go from +2 to −1. (+2/−1) isn't settled, and came out 0.04 eV above the valence-band top and 0.89 eV below the conduction-band bottom. It takes more than one electron at once (negative U), and there the charge +1 lies 0.11 eV higher and 0 lies 0.01 eV higher.", "Counting from the valence-band top, the study from r²SCAN+rVV10's energies, in HSE06's gap of 1.1 eV, has (0/−1) shallow, under 0.01 eV from the valence-band top by a hydrogen-like model.", "At a charge of −1, it has 3 As at 1.88 to 1.93 Å, where Se had 3 As at 2.51 to 2.61 Å, and lies 0.8 Å off the site. At a charge of +2, with one unpaired electron and 58% of the atoms' spin on four Se, one N and one As, it has 1 Se at 1.77 Å and 2 As at 1.85 to 1.99 Å, where Se had 3 As at 2.51 to 2.61 Å (of which 2 As are now 3.61 to 5.37 Å away), and lies 3.2 Å off the site, and one Se atom has moved 0.7 Å away from the defect's site.", "The defect's own relaxation in DD-RSH-CAM gained 0.07 eV at +2, 0.07 eV at +1, 0.03 eV at 0 and 0.03 eV at −1. At a charge of +2 a carrier has a wide orbital, which in so small a cell gains up to 0.10 eV too much by exchange with itself, so it may be bound that much less.", "That near the valence-band top, and at so high a charge, (+2/−1) may not lie in the gap at all, given the error of the correction for the cell's size. The search stops at a charge of +2, though the defect may have more electrons to lose. So a level may be missing where the Fermi level is low. Runs beyond it were made, but some didn't settle or moved atoms too far out for this cell.", "At a charge of +2 it has moved so far that it is really an interstitial beside a vacancy."]}, "run_times": ["HSE06 single point, with a search for lower states, in our DFT code (50 atoms): 1,072 s on 8 vCPUs (Intel Xeon).", "HSE06 relaxation, with a search for lower states, in our DFT code, 5 runs (50 atoms): 467 to 3,719 s each on 8 vCPUs (AMD EPYC, Intel Xeon).", "HSE06 band edges of the host in our DFT code, 2 runs (10 atoms): 150 to 158 s each on 16 vCPUs (Intel Xeon).", "HSE06 relaxation of the host's own cell in our DFT code (10 atoms): 69 s on 8 vCPUs (AMD EPYC).", "DD-RSH-CAM single point, with a search for lower states, in our DFT code (50 atoms): 1,071 s on 8 vCPUs (Intel Xeon).", "DD-RSH-CAM relaxation, with a search for lower states, in our DFT code, 5 runs (50 atoms): 532 to 6,851 s each on 8 vCPUs (AMD EPYC, Intel Xeon).", "DD-RSH-CAM band edges of the host in our DFT code, 2 runs (10 atoms): 72 to 208 s each on 16 vCPUs (AMD EPYC, Intel Xeon).", "DD-RSH-CAM relaxation of the host's own cell in our DFT code (10 atoms): 66 s on 8 vCPUs (AMD EPYC).", "HSE06 single point of a reference in our DFT code, 2 runs (2 to 3 atoms): 8 to 26 s each on 8 vCPUs (AMD EPYC).", "r²SCAN+rVV10 single point, with a search for lower states, in our DFT code, 2 runs (50 atoms): 82 to 180 s each on 8 vCPUs (Intel Xeon).", "r²SCAN+rVV10 single point of a reference in our DFT code, 2 runs (2 to 3 atoms): 3 to 6 s each on 8 vCPUs (AMD EPYC, Intel Xeon)."]}